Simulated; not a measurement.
{"material": "amorphous Al₄₉Si₂₈B₂₃ oxynitride with 25% N", "family": "silicate glasses and oxynitrides", "design": {"base": "Al", "second": "B", "second_percent": 23, "third": "Si", "third_percent": 28, "fourth": null, "fourth_percent": 0, "nitrogen": 25}, "nominal_atomic_percent": {"Al": 19.94, "B": 9.36, "N": 14.83, "O": 44.48, "Si": 11.39}, "method": "The learned potential PET-MAD-S 1.6 cooled 6 melts of about 101 atoms (starting temperature 3700 to 4500 K) at 100 to 120 K/ps, with its pressure corrected to DFT's, to 45% of their starting temperature, and then to 300 K in a few ps. r²SCAN+rVV10 then relaxed each glass's atoms and volume at 0 K. Springs kept the hot anions from pairing. So fast a quench leaves more disorder than a real glass has, and the composition may really crystallise or unmix. VASP then calculated the cells in r²SCAN+rVV10 at one k-point, without spin. A cell counts as relaxed if no force is over 0.15 eV/Å. A learned potential proposes how the ions follow a strain or a field, and directions in which it slides are pinned. That can leave one cell's modulus a fifth too high. The moduli are Voigt's averages, an upper bound. Neighbours are counted within 1.32 times the cation's usual distance to its three nearest anions, and their means are over the cations. The mean bond length averages each kind of bond's median. The formation energy is from the elements' crystals and molecules, whose runs had their own cutoff and k-meshes, with no correction. The electrons' responses are plain r²SCAN's. The spectrum is of independent electrons on a finer mesh, with the empty bands raised by HSE06's shift. Tauc's line is fitted where α is 30,000 to 200,000 per cm, and no gap is given where it ends well below the cells' lowest transitions. The index is at 633 nm, from ε∞ in a finite field, with that spectrum's dispersion.", "check_against_measurements": {"summary": "Against measurements on dense films and bulk glasses of oxides and oxynitrides, this method's mean error, and its root-mean-square error in a change, were: density 1% low and 5% (45 cases); Young's modulus 18% low and 21% (29 cases); index 1% high and 3% (34 cases); dielectric constant κ 3% low and 37% (76 cases); Tauc gap 13% low and 23% (31 cases, and 1 with no value). Over amorphous materials of all sorts, they were 1% high and 2% for 50 bond lengths, and 1% high and 13% for 53 coordination numbers. No formation energy or thermal conductivity was compared.", "properties": {"density": {"bar": "met", "least_change_taken_as_resolved": "12%"}, "Young's modulus": {"bar": "missed, with an error in a change of 21% (23% among films), against a bar of 11% and 64% for predicting no change", "least_change_taken_as_resolved": "26%"}, "refractive index": {"bar": "missed, with an error in a change of 4.1% among films, against a bar of 3.5% and 19% for predicting no change", "least_change_taken_as_resolved": "7%"}, "dielectric constant κ": {"bar": "missed, with an error in a change of 37% (45% among films), against a bar of 15% and 90% for predicting no change", "least_change_taken_as_resolved": "57%"}, "Tauc gap": {"bar": "missed, with an error in a change of 23%, against a bar of 9% and 39% for predicting no change", "least_change_taken_as_resolved": "26%"}, "mean bond length": {"bar": "missed, with an error in a change of 2.7% among films, against a bar of 2% and 22% for predicting no change", "least_change_taken_as_resolved": "4%"}, "mean coordination number": {"bar": "missed, with an error in a change of 13% (15% among films), against a bar of 10% and 69% for predicting no change", "least_change_taken_as_resolved": "17%"}}}, "caution": "Some of these results are doubtful; see the notes after them.", "density_g_per_cm3": {"mean": 2.694, "standard_error": 0.064, "cells": 6}, "youngs_modulus_gpa": {"mean": 123.408, "standard_error": 8.55, "cells": 6}, "refractive_index": {"mean": 1.706, "standard_error": 0.006, "cells": 4}, "static_dielectric_constant": {"mean": 6.881, "standard_error": 0.164, "cells": 4}, "tauc_gap_ev": {"mean": 5.434, "standard_error": 0.149, "cells": 4}, "mean_coordination": {"mean": 3.935, "standard_error": 0.044, "cells": 6}, "mean_bond_length_angstrom": {"mean": 1.706, "standard_error": 0.004, "cells": 6}, "formation_energy_ev_per_atom": {"mean": -2.455, "standard_error": 0.012, "cells": 6}, "reuss_lower_bound_on_youngs_modulus_gpa": 114.609, "neighbours": {"Al": {"N": {"number": 1.025, "median_distance_angstrom": 1.855}, "O": {"number": 3.339, "median_distance_angstrom": 1.813}}, "B": {"N": {"number": 1.351, "median_distance_angstrom": 1.435}, "O": {"number": 1.579, "median_distance_angstrom": 1.399}}, "N": {"Al": {"number": 1.378, "median_distance_angstrom": 1.855}, "B": {"number": 0.856, "median_distance_angstrom": 1.435}, "Si": {"number": 0.956, "median_distance_angstrom": 1.717}}, "O": {"Al": {"number": 1.496, "median_distance_angstrom": 1.813}, "B": {"number": 0.333, "median_distance_angstrom": 1.399}, "Si": {"number": 0.707, "median_distance_angstrom": 1.632}}, "Si": {"N": {"number": 1.246, "median_distance_angstrom": 1.717}, "O": {"number": 2.768, "median_distance_angstrom": 1.632}}}, "spectrum": {"note": "Near and below the gap it includes the defect states that so fast a quench leaves.", "photon_energy_ev": [4.4, 4.9, 5.4, 5.9, 6.4, 6.9, 7.4, 7.9, 8.4], "epsilon_2": [0.001, 0.005, 0.025, 0.096, 0.238, 0.5, 0.718, 1.127, 1.543]}, "notes_on_the_results": {"known_limit": "Over the 6 cells of amorphous Al₄₉Si₂₈B₂₃ oxynitride with 25% N, 7 of the 57 B atoms have only two neighbours. The learned potential's fast quench often leaves such atoms, so boron's coordination here, and the properties that depend on it, needn't be a real glass's.", "remarks": ["HSE06's highest filled and lowest empty levels at Γ, which may be a defect's, lie 4.93, 4.66, 4.59, 4.51 eV apart in the cells. It puts the six levels on each side of the gap 0.97 eV further apart, on average, than r²SCAN does.", "Tauc's line is fitted to the cells' mean r²SCAN spectrum of independent electrons, raised by that much, where α is 30,000 to 200,000 cm⁻¹. α first reaches 10,000 cm⁻¹ at 5.70 eV and 100,000 cm⁻¹ at 7.05 eV.", "The cells' own indices are 1.712, 1.703, 1.720, 1.690, and those cells' mean density is 2.774 g/cm³."]}, "run_times": ["melt and quench on the learned potential PET-MAD-S 1.6 (with VASP's single points, to correct its pressure), 6 runs (98 to 103 atoms): 5,478 to 7,716 s each on 4 vCPUs (AMD EPYC).", "r²SCAN+rVV10 relaxation in VASP, 6 runs (98 to 103 atoms): 173 to 386 s each on 16 vCPUs (AMD EPYC, Intel Xeon).", "r²SCAN response to a field in VASP, 4 runs (98 to 103 atoms): 340 to 1,233 s each on 16 vCPUs (AMD EPYC, Intel Xeon).", "r²SCAN+rVV10 force constants in VASP, 4 runs (98 to 103 atoms): 364 to 541 s each on 16 vCPUs (AMD EPYC, Intel Xeon).", "r²SCAN+rVV10 elastic constants in VASP, 6 runs (98 to 103 atoms): 529 to 947 s each on 16 vCPUs (AMD EPYC, Intel Xeon).", "HSE06 levels in VASP, 4 runs (98 to 103 atoms): 75 to 105 s each on 16 vCPUs (AMD EPYC, Intel Xeon).", "r²SCAN optical spectrum in VASP, 4 runs (98 to 103 atoms): 328 to 623 s each on 16 vCPUs (AMD EPYC, Intel Xeon)."]}